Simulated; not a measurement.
{"series": "Guests on O's site in Ga2O3 (R-3c)", "what_changes": "the guest", "about": "These values are gathered from the members' own records, and the series may have further members that aren't given here. A pair of members is compared in the methods that have both. The methods disagree on it if two put it in opposite orders, each by more than any stated margin, and it's otherwise too close to tell if one is within that margin. Signs are counted likewise. A percentage is null where the mean size is within the margin. Agreement between methods doesn't show that they're right.", "quantities": [{"quantity": "the donor level, at which it stops being positive, in eV below the conduction-band bottom", "methods_and_checks": ["Each member is one guest atom in a supercell at one k-point, corrected for the cell's size, and usually by a larger cell in r²SCAN, which in narrow gaps has four. With VASP its structures were searched for in PBEsol and relaxed in r²SCAN, with rVV10 where that is named. The hybrids HSE06 and DD-RSH-CAM, in our DFT code, start mainly from those and from each other's, and r²SCAN's levels are set against HSE06's band edges, so the three aren't independent. Spin–orbit coupling is left out. Where an element has several sites, members may be on different ones. A value that isn't settled is left out, and the members' own records have further doubts. On 104 measured levels r²SCAN was 14% of the gap off on average, which passed our mark. It missed on 3d metals on a site and in Ge. On 105 measured levels HSE06 was 13% of the gap off on average, which passed our mark. It missed on 3d metals on a site, on interstitials and in Ge. On 98 measured levels DD-RSH-CAM was 16% of the gap off on average, which passed our mark. It missed on 3d metals on a site, on interstitials, in Ge, on single acceptors, on interstitial hydrogen and on 3d metals. The tests of the method as it's run here weren't blind: the calculation, and our rules for which values count, were refined after results on those cases had been seen, though nothing was fitted to them. In earlier blind tests against measurement, all three passed our mark on hydrogen and missed it on single donors, and r²SCAN passed it on 3d metals and missed it on single acceptors. A level in the gap is never negative, so the tally of signs says nothing here."], "members": [{"member": "H", "note": "A hydrogen-like model gives it in each method.", "r²SCAN": 0.02, "HSE06": 0.02, "DD-RSH-CAM": 0.02}, {"member": "B", "note": "It is (+1/−1) in r²SCAN. It is (+1/−2) in DD-RSH-CAM. It isn't settled in HSE06.", "r²SCAN": 0.34, "DD-RSH-CAM": 0.61}, {"member": "C", "note": "It is (+2/0) in r²SCAN. It is (+2/−1) in HSE06 and DD-RSH-CAM.", "r²SCAN": 1.9, "HSE06": 1.7, "DD-RSH-CAM": 2.03}, {"member": "F", "note": "A hydrogen-like model gives it in each method.", "r²SCAN": 0.02, "HSE06": 0.02, "DD-RSH-CAM": 0.02}, {"member": "Si", "note": "It is (+2/0) in r²SCAN. It isn't settled in HSE06 and DD-RSH-CAM.", "r²SCAN": 0.61}, {"member": "P", "note": "It is (+1/−1) in each method.", "r²SCAN": 1.33, "HSE06": 1.27, "DD-RSH-CAM": 1.6}, {"member": "S", "note": "It is (+4/0) in each method.", "r²SCAN": 2.78, "HSE06": 2.7, "DD-RSH-CAM": 3.02}, {"member": "Cl", "note": "A hydrogen-like model gives it in each method.", "r²SCAN": 0.02, "HSE06": 0.02, "DD-RSH-CAM": 0.02}, {"member": "As", "note": "It is (+1/−1) in each method.", "r²SCAN": 1.27, "HSE06": 1.24}, {"member": "Se", "note": "It is (+4/0) in each method.", "r²SCAN": 2.56, "HSE06": 2.51, "DD-RSH-CAM": 2.86}, {"member": "Br", "note": "A hydrogen-like model gives it in each method.", "r²SCAN": 0.02, "HSE06": 0.02, "DD-RSH-CAM": 0.02}]}, {"quantity": "the acceptor level, at which it turns negative, in eV above the valence-band top", "methods_and_checks": ["Each member is one guest atom in a supercell at one k-point, corrected for the cell's size, and usually by a larger cell in r²SCAN, which in narrow gaps has four. With VASP its structures were searched for in PBEsol and relaxed in r²SCAN, with rVV10 where that is named. The hybrids HSE06 and DD-RSH-CAM, in our DFT code, start mainly from those and from each other's, and r²SCAN's levels are set against HSE06's band edges, so the three aren't independent. Spin–orbit coupling is left out. Where an element has several sites, members may be on different ones. A value that isn't settled is left out, and the members' own records have further doubts. On 104 measured levels r²SCAN was 14% of the gap off on average, which passed our mark. It missed on 3d metals on a site and in Ge. On 105 measured levels HSE06 was 13% of the gap off on average, which passed our mark. It missed on 3d metals on a site, on interstitials and in Ge. On 98 measured levels DD-RSH-CAM was 16% of the gap off on average, which passed our mark. It missed on 3d metals on a site, on interstitials, in Ge, on single acceptors, on interstitial hydrogen and on 3d metals. The tests of the method as it's run here weren't blind: the calculation, and our rules for which values count, were refined after results on those cases had been seen, though nothing was fitted to them. In earlier blind tests against measurement, all three passed our mark on hydrogen and missed it on single donors, and r²SCAN passed it on 3d metals and missed it on single acceptors. A level in the gap is never negative, so the tally of signs says nothing here."], "members": [{"member": "H", "note": "None was found in each method."}, {"member": "B", "note": "It is (+1/−1) in r²SCAN. It is (+1/−2) in DD-RSH-CAM. It isn't settled in HSE06.", "r²SCAN": 4.3, "DD-RSH-CAM": 5.28}, {"member": "C", "note": "It is (+2/−1) in HSE06 and DD-RSH-CAM.", "r²SCAN": 2.82, "HSE06": 2.94, "DD-RSH-CAM": 3.86}, {"member": "N", "r²SCAN": 2.32, "HSE06": 2.2, "DD-RSH-CAM": 3.26}, {"member": "F", "note": "None is counted, though there may be one, in each method."}, {"member": "Si", "note": "It is (0/−2) in each method.", "r²SCAN": 4.64, "HSE06": 4.63, "DD-RSH-CAM": 5.57}, {"member": "P", "note": "It is (+1/−1) in each method.", "r²SCAN": 3.31, "HSE06": 3.37, "DD-RSH-CAM": 4.29}, {"member": "S", "note": "None is counted, though there may be one, in each method."}, {"member": "Cl", "note": "None was found in each method."}, {"member": "As", "note": "It is (+1/−1) in each method.", "r²SCAN": 3.37, "HSE06": 3.4, "DD-RSH-CAM": 4.31}, {"member": "Se", "note": "None is counted, though there may be one, in each method."}, {"member": "Br", "note": "None was found in each method."}], "agreement": {"margin": 0.05, "all methods": {"on_each_member's_sign": {"agree": 6, "disagree": 0}, "on_each_pair's_order": {"agree": 14, "disagree": 0, "too_close_to_tell": 1}}, "DD-RSH-CAM against r²SCAN": {"on_each_member's_sign": {"agree": 6, "disagree": 0}, "on_each_pair's_order": {"agree": 14, "disagree": 0, "too_close_to_tell": 1}, "mean_difference": 0.968, "mean_absolute_difference_as_percent_of_the_mean_size": 28.0, "mean_absolute_difference_in_changes_between_members_as_percent_of_their_mean_size": 4.4}, "HSE06 against r²SCAN": {"on_each_member's_sign": {"agree": 5, "disagree": 0}, "on_each_pair's_order": {"agree": 9, "disagree": 0, "too_close_to_tell": 1}, "mean_difference": 0.016, "mean_absolute_difference_as_percent_of_the_mean_size": 2.1, "mean_absolute_difference_in_changes_between_members_as_percent_of_their_mean_size": 10.6}}}, {"quantity": "formation energy from the elements at 0 K, with the Fermi level in mid-gap, in eV", "methods_and_checks": ["The guest comes from its element at 0 K, and any atom that it replaces returns to its own, so no compound limits their chemical potentials. The Fermi level is in the middle of HSE06's gap, and each method has its own lowest charge there. The elements have r²SCAN's structures and magnetic orders in each method, but for weak moments and moves worth under 0.05 eV, and any change that r²SCAN found in a larger supercell is added in each. Unless it's noted otherwise, the r²SCAN and rev-vdW-DF2 values are VASP's, shifted by our DFT code's difference from it on single points in r²SCAN. The HSE06 value comes from the same code and supercells as its levels, with no dispersion forces. The rev-vdW-DF2 value comes from single points in VASP on r²SCAN's structures and spins, at each charge within 0.5 eV of the lowest in r²SCAN. HSE06's and rev-vdW-DF2's formation energies haven't been checked against measurements."], "members": [{"member": "H", "r²SCAN": 3.16, "HSE06": 2.96, "rev-vdW-DF2": 3.05}, {"member": "B", "r²SCAN": 2.25, "rev-vdW-DF2": 1.89}, {"member": "C", "note": "The shift of VASP's values is 0.32 eV downwards.", "r²SCAN": 6.7, "HSE06": 6.33, "rev-vdW-DF2": 6.35}, {"member": "N", "r²SCAN": 4.97, "rev-vdW-DF2": 4.84}, {"member": "F", "r²SCAN": -1.34, "HSE06": -1.35, "rev-vdW-DF2": -1.17}, {"member": "Si", "note": "The shift of VASP's values is 0.36 eV downwards.", "r²SCAN": 2.66, "rev-vdW-DF2": 2.44}, {"member": "P", "note": "The shift of VASP's values is 0.34 eV downwards.", "r²SCAN": 4.84, "HSE06": 4.38, "rev-vdW-DF2": 4.76}, {"member": "S", "r²SCAN": 4.69, "HSE06": 4.48, "rev-vdW-DF2": 4.7}, {"member": "Cl", "note": "The shift of VASP's values is 0.20 eV downwards.", "r²SCAN": 3.13, "HSE06": 3.08, "rev-vdW-DF2": 3.11}, {"member": "As", "note": "The shift of VASP's values is 0.36 eV downwards.", "r²SCAN": 6.11, "HSE06": 5.84, "rev-vdW-DF2": 5.83}, {"member": "Se", "note": "The shift of VASP's values is 0.20 eV downwards.", "r²SCAN": 6.35, "HSE06": 6.09, "rev-vdW-DF2": 6.42}, {"member": "Br", "note": "The shift of VASP's values is 0.21 eV downwards.", "r²SCAN": 5.26, "HSE06": 5.04, "rev-vdW-DF2": 5.3}], "agreement": {"margin": 0.1, "all methods": {"on_each_member's_sign": {"agree": 12, "disagree": 0}, "on_each_pair's_order": {"agree": 62, "disagree": 0, "too_close_to_tell": 4}}, "rev-vdW-DF2 against r²SCAN": {"on_each_member's_sign": {"agree": 12, "disagree": 0}, "on_each_pair's_order": {"agree": 62, "disagree": 0, "too_close_to_tell": 4}, "mean_difference": -0.105, "mean_absolute_difference_as_percent_of_the_mean_size": 3.6, "mean_absolute_difference_in_changes_between_members_as_percent_of_their_mean_size": 8.1}, "HSE06 against r²SCAN": {"on_each_member's_sign": {"agree": 9, "disagree": 0}, "on_each_pair's_order": {"agree": 34, "disagree": 0, "too_close_to_tell": 2}, "mean_difference": -0.228, "mean_absolute_difference_as_percent_of_the_mean_size": 4.9, "mean_absolute_difference_in_changes_between_members_as_percent_of_their_mean_size": 6.1}}}, {"quantity": "its charge with the Fermi level in mid-gap", "methods_and_checks": ["Each member is one guest atom in a supercell at one k-point, corrected for the cell's size, and usually by a larger cell in r²SCAN, which in narrow gaps has four. With VASP its structures were searched for in PBEsol and relaxed in r²SCAN, with rVV10 where that is named. The hybrids HSE06 and DD-RSH-CAM, in our DFT code, start mainly from those and from each other's, and r²SCAN's levels are set against HSE06's band edges, so the three aren't independent. Spin–orbit coupling is left out. Where an element has several sites, members may be on different ones. A value that isn't settled is left out, and the members' own records have further doubts. On 104 measured levels r²SCAN was 14% of the gap off on average, which passed our mark. It missed on 3d metals on a site and in Ge. On 105 measured levels HSE06 was 13% of the gap off on average, which passed our mark. It missed on 3d metals on a site, on interstitials and in Ge. On 98 measured levels DD-RSH-CAM was 16% of the gap off on average, which passed our mark. It missed on 3d metals on a site, on interstitials, in Ge, on single acceptors, on interstitial hydrogen and on 3d metals. The tests of the method as it's run here weren't blind: the calculation, and our rules for which values count, were refined after results on those cases had been seen, though nothing was fitted to them. In earlier blind tests against measurement, all three passed our mark on hydrogen and missed it on single donors, and r²SCAN passed it on 3d metals and missed it on single acceptors. In the tallies, a charge of 0 or two equal charges count as too close to tell."], "members": [{"member": "H", "r²SCAN": 1.0, "HSE06": 1.0, "DD-RSH-CAM": 1.0}, {"member": "B", "r²SCAN": 3.0, "DD-RSH-CAM": 5.0}, {"member": "C", "r²SCAN": 4.0, "HSE06": 4.0, "DD-RSH-CAM": 6.0}, {"member": "N", "r²SCAN": 0.0}, {"member": "F", "r²SCAN": 1.0, "HSE06": 1.0, "DD-RSH-CAM": 1.0}, {"member": "Si", "r²SCAN": 4.0}, {"member": "P", "r²SCAN": 5.0, "HSE06": 5.0, "DD-RSH-CAM": 5.0}, {"member": "S", "r²SCAN": 0.0, "HSE06": 0.0, "DD-RSH-CAM": 0.0}, {"member": "Cl", "r²SCAN": 1.0, "HSE06": 1.0, "DD-RSH-CAM": 1.0}, {"member": "As", "r²SCAN": 5.0, "HSE06": 5.0, "DD-RSH-CAM": 5.0}, {"member": "Se", "r²SCAN": 0.0, "HSE06": 0.0, "DD-RSH-CAM": 4.0}, {"member": "Br", "r²SCAN": 1.0, "HSE06": 1.0, "DD-RSH-CAM": 1.0}], "agreement": {"all methods": {"on_each_member's_sign": {"agree": 8, "disagree": 0, "too_close_to_tell": 2}, "on_each_pair's_order": {"agree": 29, "disagree": 6, "too_close_to_tell": 10}}, "DD-RSH-CAM against r²SCAN": {"on_each_member's_sign": {"agree": 8, "disagree": 0, "too_close_to_tell": 2}, "on_each_pair's_order": {"agree": 29, "disagree": 6, "too_close_to_tell": 10}, "mean_difference": 0.8, "mean_absolute_difference_as_percent_of_the_mean_size": 38.1, "mean_absolute_difference_in_changes_between_members_as_percent_of_their_mean_size": 59.4}, "HSE06 against r²SCAN": {"on_each_member's_sign": {"agree": 7, "disagree": 0, "too_close_to_tell": 2}, "on_each_pair's_order": {"agree": 28, "disagree": 0, "too_close_to_tell": 8}, "mean_difference": 0.0, "mean_absolute_difference_as_percent_of_the_mean_size": 0.0, "mean_absolute_difference_in_changes_between_members_as_percent_of_their_mean_size": 0.0}}}, {"quantity": "the distance from the guest to its nearest atom at that charge, in Å", "methods_and_checks": ["It is VASP's, in the first supercell, after a search in PBEsol, and wasn't checked against measurement. Each functional relaxes from the last one's structure, and stops once it's predicted to gain under 8 meV more (16 in r²SCAN, after its first step), so distances may be a few hundredths of an Å off its own minimum, or still the last one's."], "members": [{"member": "H", "r²SCAN": 1.85}, {"member": "B"}, {"member": "C"}, {"member": "N", "r²SCAN": 1.93}, {"member": "F", "r²SCAN": 2.03}, {"member": "Si"}, {"member": "P"}, {"member": "S", "r²SCAN": 2.15}, {"member": "Cl", "r²SCAN": 2.2}, {"member": "As"}, {"member": "Se", "r²SCAN": 2.22}, {"member": "Br", "r²SCAN": 2.27}]}]}